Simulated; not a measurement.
{"formula": "Sc3CoGa3Sn2", "space_group": "P-62m", "property": "optical response and colour of a metal", "method": {"name": "r²SCAN", "program": "dft", "known_error": "In our tests on 21 metals, its reflectance near 633 nm missed the measured one by 4 percentage points in the median, but by 19 to 28 in copper, TiN and AuAl₂, and in an earlier test by 38 in VN."}, "notes": ["The spectrum is that of independent particles, without local fields or spin–orbit coupling. The free electrons' damping isn't calculated, but taken as 0.1 eV. The transitions between bands are smeared by 0.1 eV, and their lifetimes, which would smooth peaks and dips, are left out.", "A reflectance is a flat surface's at normal incidence, and the colour is that of its mirror reflection in daylight. They and ε are means over polarisations. The film is free-standing and has that mean ε, and the sunlight is AM1.5G. The sphere is far smaller than the wavelength, and a value for a range is a mean over photon energy. The dip is the lowest clear local minimum from 390 to 750 nm, and its place is only rough.", "The lowest plasmon is taken as the first energy at which ε₁ rises through zero with an ε₂ under 2, or under 5 if that zero is sharp. The strongest peak of energy loss can lie far higher. Over 8 eV ε₁ often grazes zero, so the plasmon can be many eV wide, and another zero could have counted. Its energy hasn't been tested against measurement.", "The remaining notes are on the crystal's structure and ground state.", "r²SCAN puts the magnetic metals Cr, Fe and Co too low in energy beside many of their compounds, so one that has been made can seem unstable, most of all where that element is among its competing phases."], "structure": {"cell": {"a": 6.982, "c": 4.046}, "sites": [["Sc", "3f", 0.3694, 0, 0], ["Co", "1a", 0, 0, 0], ["Ga", "3g", 0.7782, 0, 0.5], ["Sn", "2d", "1/3", "2/3", 0.5]], "relaxed_in": "r²SCAN", "starting_structure": "a calculated one from the Alexandria database"}, "values": {"unscreened_plasma_energy_of_free_electrons_eV": 3.03, "least_unscreened_plasma_energy_over_polarisations_eV": 2.79, "polarisation_of_plasmon_and_onset": "across c", "lowest_plasmon_eV": 14.74, "interband_onset_eV": null, "reflectance_percent": {"450 nm": 53, "550 nm": 51, "633 nm": 50, "650 nm": 50}, "permittivity_at_633_nm": {"ε1": 12, "ε2": 22}, "dip_in_reflectance": {"wavelength_nm": 610, "reflectance_percent": 49}, "interband_ε2": {"0.5 eV": 13, "0.75 eV": 10, "1 eV": 15, "1.25 eV": 21, "1.5 eV": 31, "2 eV": 22, "3 eV": 29, "5 eV": 8.7}, "colour_CIELAB": {"L*": 76, "a*": 0, "b*": -3, "C*": 3}, "sunlight_absorbed_by_an_opaque_piece_percent": 48, "daylight_through_a_10_nm_film_percent": 19, "width_of_hyperbolic_range_eV": 0.0, "absorption_of_a_small_sphere_in_water_um2_per_um3": {"400 to 700 nm": 8.8, "700 to 1350 nm": 3.5}, "mean_interband_ε2_from_800_to_2500_nm": 18}, "ground_state": {"method": "r²SCAN", "program": "dft", "energy_above_hull_meV_per_atom": 38, "magnetic_order": "none"}, "notes_on_the_results": {"notes": ["The free electrons' plasma energy is 3.03 eV (3.1 across c and 2.8 along c). The plasmon is given for light polarised across c, where the crystal conducts best. That polarisation's ε₁ first rises through zero at 0.65 eV, but with an ε₂ of 16 that is too damped to count as a plasmon. The lowest zero that is sharp, or has little loss, is the plasmon at 14.74 eV.", "Up to 8 eV, the mean ε₂ of the transitions between bands has local peaks of 33 at 1.4 eV and 29 at 3.0 eV. For light polarised across c, the ε₂ of the transitions between bands is already over 1 at 0.3 eV, the lowest energy that is looked at, so no onset is given. A clear window, in which it stays under 1 just above the plasmon, is looked for only where the plasmon lies under 5 eV.", "At 633 nm, by axis, ε is 15 + 26i across c and 6.0 + 14i along c. Depending on the polarisation, it reflects 53% across c and 42% along c, a contrast of 11 points.", "The absorption of a small sphere of it in water has no strong, clear peak between 0.5 and 5 eV, but rises to 59 μm² per μm³ by 5 eV. The sphere's plasmon needs ε₁ near −3.5 and a small ε₂.", "From 5.59 eV to 5.78 eV, ε₁ is negative for one polarisation and positive for another, and that is the widest of several such stretches. But to count as hyperbolic it has to be larger in size than ε₂ in both, and no such range is 0.05 eV wide. Within that stretch it comes nearest at 5.68 eV, where ε is −4.8 + 8.0i across c and 0.81 + 8.2i along c."]}, "run_times": {"this_property": ["r²SCAN single point with independent-particle optics (9 atoms, 539 k-points, 131 bands, k·p interpolation between the k-points): 92 s on 4 vCPUs (AMD EPYC)."]}}